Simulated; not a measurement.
{"material": "amorphous SiO₂/largely crystalline HfO₂ with an oxide layer of 50% Dy and 50% Lu", "family": "dipole layers between amorphous silica and largely crystalline hafnia", "design": {"dopant": "Lu", "codopant": "Dy", "share": 50}, "added_cations_1e14_per_cm2": {"Dy": 3.63, "Lu": 3.63}, "method": "Learned potentials made this structure. NEP89 quenched the two films, and PET-MAD relaxed them, and then, with every mass set to 25 u, melted the middle of the stack at 5000 K, held it at 3200 K for 4.5 ps, cooled it to 1400 K in 9 ps and then to 100 K, and relaxed it. r²SCAN in our DFT code at 500 eV (PAW, Γ point, dipole correction) then relaxed it for up to 12 steps, towards 0.12 eV/Å. Atoms tagged 0 stayed where the potentials put them, and those tagged 2 moved as one body. The undoped stacks' and crystalline oxides' values were calculated beforehand in our DFT code, with the same PAW files. A threshold shift is the vacuum step of a blank, which is the same stack with a layer of HfO₂, less this stack's. The learned potential is poor for open 4f shells, so it melted Y in place of Dy, and only the DFT relaxation tells the two apart. There Dy is trivalent, with its 4f electrons held in the core, so their levels are left out of the gap.", "check_against_measurements": "This method missed its check: for six elements, differences between mean shifts were 0.32 V off, where 0.25 was allowed and predicting no change gives 0.44. That supports a large change's direction, and not its size. The other quantities are unchecked. Measured with Dy alone, in other stacks: about −0.25 V from a 1 nm cap, of which an unknown share reached the interface (Van Elshocht et al., Journal of Vacuum Science and Technology B 27, 209, 2009). No measured shift was compared for Lu.", "limits": "There is no silicon channel, gate metal or fixed charge, and the layer was put at the interface by hand. The potentials have no explicit long-range electrostatics. PET-MAD's energies favour large dipoles more than r²SCAN's do, so it probably exaggerates differences between layers. The slab's free faces can set its gap. The melt's height is fixed by an assumed volume for each oxide, which the added thickness mostly repeats.", "note": "This is one small glass. Its step scatters from glass to glass by 0.6 to 1.2 V, depending on the layer, so only the mean of many is a prediction. A state's shares are as our DFT code divides it among the atoms, and another division would give other shares.", "caution": "Some of these results are doubtful; see the notes after them.", "zero_of_the_shifts": "The blank only adds HfO₂ to HfO₂, which should shift nothing, yet its vacuum step lies 0.26 ± 0.05 V from that of the stack with no layer, for an unknown cause. So the zero of these shifts is unsure by about that much, and those from the blank were mostly more negative than the measured ones.", "threshold_shift_of_all_cells_V": {"mean": -0.386, "standard_error": 0.072, "cells": 128, "mean_from_the_stack_with_no_layer": -0.121}, "r2SCAN": {"vacuum_step_hafnia_less_silica_eV": -0.38, "slab_gap_eV": 3.998, "highest_filled_state_shares": {"Si": 0.0, "O": 0.94, "Hf": 0.04, "Lu": 0.02, "Dy": 0.0}, "lowest_empty_state_shares": {"Si": 0.1, "O": 0.64, "Hf": 0.02, "Lu": 0.17, "Dy": 0.07}, "threshold_shift_V": -1.013, "largest_force_left_eV_per_angstrom": 0.397, "dopants": {"Dy": {"effective_coordination_number": 4.95, "oxygen_bond_angstrom": 2.261, "share_of_its_oxygens_on_Si": 0.47, "share_of_its_oxygens_on_Hf": 0.53}, "Lu": {"effective_coordination_number": 4.99, "oxygen_bond_angstrom": 2.185, "share_of_its_oxygens_on_Si": 0.47, "share_of_its_oxygens_on_Hf": 0.58}}, "Si_O_Si_bridges": 43, "oxygens_on_one_Si": 11, "O_O_bonds": 0}, "structure_from_the_learned_potentials": {"cell_angstrom": [10.5, 10.5, 29.0], "elements": "Si O O O O O O O O O Si Si O Si O O O O O Si O O Si Si Si O O Si O O O O O Si Si Si Si O O O Si O Si O O Si O Si O O O O O O O Si Si O O Si O Si Si O O Si O O O O O Si Hf Hf O Hf Hf O O O Hf O Hf O O O O O O O O O O O Hf Hf O O O O O O O O O O O Hf O O O Hf O Hf Hf O Hf O O Hf O Hf Hf O O Hf O O Hf O O Hf Hf O Hf O O O Hf O Hf O O Hf O Lu O Dy O O O Lu O O Lu O Dy O O O Dy Dy Lu O", "tags": "01001000000011111010000110011010001111010101011010101011001001100001111011121212221222222221112211222112122112121211121212221112211121211112122111111111111111111111", "positions_angstrom": [[1.001, 0.464, 6.177], [0.722, 10.07, 10.285], [0.733, 9.462, 5.55], [10.414, 1.648, 5.835], [2.059, 0.352, 12.183], [9.079, 9.995, 8.514], [3.467, 5.588, 7.389], [7.79, 6.24, 5.189], [2.524, 7.428, 5.564], [0.857, 7.606, 7.502], [3.625, 1.691, 6.64], [9.263, 5.832, 5.771], [8.091, 2.475, 12.715], [3.676, 0.143, 11.915], [9.597, 4.245, 11.358], [10.458, 1.696, 9.711], [8.23, 6.636, 11.192], [1.061, 4.887, 7.738], [10.456, 1.783, 12.071], [0.24, 6.236, 8.131], [2.949, 3.075, 7.127], [9.174, 3.035, 7.868], [0.988, 7.881, 5.899], [9.09, 5.501, 10.432], [3.904, 2.909, 13.282], [4.939, 6.402, 5.24], [7.831, 2.153, 5.811], [3.547, 3.07, 10.405], [10.382, 6.205, 9.717], [4.55, 7.909, 7.321], [4.847, 2.331, 9.746], [6.599, 3.22, 7.868], [0.977, 0.293, 7.782], [2.572, 4.368, 8.001], [9.11, 2.676, 11.455], [10.448, 0.22, 8.996], [0.591, 7.844, 14.601], [7.413, 9.014, 10.392], [10.41, 6.859, 5.179], [6.112, 7.379, 12.331], [3.802, 6.824, 6.356], [8.056, 2.447, 10.194], [9.294, 2.764, 6.245], [8.006, 4.888, 9.398], [5.089, 1.95, 5.973], [6.874, 7.536, 10.907], [3.005, 4.306, 9.537], [7.906, 3.385, 8.845], [8.45, 1.055, 17.124], [3.947, 0.714, 7.874], [4.835, 3.738, 14.275], [9.305, 6.053, 7.396], [2.35, 2.002, 10.486], [6.349, 5.993, 7.351], [1.964, 7.361, 13.852], [7.978, 2.05, 14.27], [7.565, 9.588, 8.844], [6.233, 4.165, 5.414], [0.473, 9.504, 14.539], [6.339, 5.727, 5.744], [6.504, 0.295, 8.619], [4.971, 0.795, 9.145], [1.044, 1.092, 10.939], [2.498, 0.951, 5.729], [7.126, 8.416, 7.825], [6.422, 2.822, 6.281], [9.533, 4.225, 5.519], [9.553, 7.316, 14.427], [5.837, 7.114, 9.684], [3.867, 3.724, 11.855], [4.339, 10.456, 10.423], [5.906, 7.376, 8.056], [1.756, 2.883, 19.641], [8.961, 2.997, 19.735], [8.697, 3.901, 17.937], [8.888, 7.017, 23.392], [5.225, 8.209, 19.601], [1.884, 8.271, 21.808], [3.693, 9.522, 20.242], [1.887, 0.296, 22.003], [3.637, 9.683, 22.292], [5.386, 8.271, 21.81], [7.335, 5.5, 18.256], [0.14, 5.867, 23.816], [3.637, 3.06, 23.763], [8.887, 5.544, 22.006], [0.137, 8.307, 23.765], [5.385, 3.02, 21.807], [7.133, 3.059, 23.762], [7.136, 8.309, 23.768], [3.638, 0.62, 23.816], [4.601, 7.2, 17.823], [3.669, 4.164, 20.133], [9.344, 1.209, 14.676], [3.637, 4.432, 22.292], [0.137, 9.682, 22.294], [0.903, 7.59, 16.202], [5.404, 4.392, 18.157], [0.138, 3.059, 23.761], [7.136, 0.62, 23.821], [1.887, 3.022, 21.807], [3.452, 1.753, 19.285], [0.126, 4.152, 20.243], [3.638, 5.869, 23.819], [3.699, 6.945, 20.105], [8.886, 8.271, 21.81], [5.389, 0.296, 22.002], [3.845, 0.498, 17.621], [5.752, 1.734, 17.897], [5.386, 5.546, 22.003], [4.871, 7.602, 14.756], [7.136, 9.682, 22.296], [5.421, 9.757, 18.16], [1.888, 7.016, 23.39], [5.389, 2.914, 19.609], [3.022, 5.484, 16.363], [9.702, 2.586, 16.589], [8.886, 0.295, 22.007], [6.905, 7.013, 19.512], [5.388, 1.767, 23.39], [7.157, 9.47, 20.17], [8.887, 1.767, 23.392], [5.386, 7.017, 23.392], [7.135, 5.87, 23.816], [3.731, 2.311, 16.493], [7.165, 0.258, 18.496], [8.488, 9.179, 17.98], [0.138, 0.62, 23.817], [1.888, 1.769, 23.39], [1.79, 6.735, 18.576], [2.504, 9.454, 17.959], [2.065, 8.403, 19.659], [7.135, 4.433, 22.292], [0.033, 2.061, 18.786], [0.138, 4.432, 22.291], [8.089, 3.283, 15.325], [7.33, 1.714, 19.861], [9.182, 6.499, 18.509], [8.77, 8.141, 19.64], [1.89, 5.547, 22.0], [2.298, 3.601, 15.969], [3.633, 8.31, 23.762], [8.886, 3.021, 21.808], [3.535, 5.591, 18.544], [1.964, 4.071, 18.091], [3.224, 7.891, 16.313], [4.103, 9.313, 12.704], [5.854, 3.251, 16.126], [7.158, 4.239, 20.08], [4.368, 1.353, 12.826], [1.009, 1.791, 16.082], [0.353, 5.862, 17.345], [7.343, 9.008, 15.068], [0.306, 4.245, 15.971], [3.948, 7.258, 13.019], [0.125, 9.004, 20.06], [5.448, 9.933, 14.447], [3.857, 10.038, 15.806], [7.024, 5.714, 16.317], [6.58, 1.355, 14.665], [7.291, 6.956, 14.547], [9.148, 9.7, 15.937], [0.961, 1.022, 14.08], [2.409, 2.812, 13.956]]}, "structure_after_r2SCAN": {"cell_angstrom": [10.5, 10.5, 29.0], "elements": "Si O O O O O O O O O Si Si O Si O O O O O Si O O Si Si Si O O Si O O O O O Si Si Si Si O O O Si O Si O O Si O Si O O O O O O O Si Si O O Si O Si Si O O Si O O O O O Si Hf Hf O Hf Hf O O O Hf O Hf O O O O O O O O O O O Hf Hf O O O O O O O O O O O Hf O O O Hf O Hf Hf O Hf O O Hf O Hf Hf O O Hf O O Hf O O Hf Hf O Hf O O O Hf O Hf O O Hf O Lu O Dy O O O Lu O O Lu O Dy O O O Dy Dy Lu O", "tags": "01001000000011111010000110011010001111010101011010101011001001100001111011121212221222222221112211222112122112121211121212221112211121211112122111111111111111111111", "positions_angstrom": [[1.001, 0.464, 6.177], [0.812, 10.052, 10.231], [0.733, 9.462, 5.55], [10.414, 1.648, 5.835], [2.328, 0.219, 12.097], [9.079, 9.995, 8.514], [3.467, 5.588, 7.389], [7.79, 6.24, 5.189], [2.524, 7.428, 5.564], [0.857, 7.606, 7.502], [3.625, 1.691, 6.64], [9.263, 5.832, 5.771], [8.351, 2.034, 12.449], [3.928, -0.051, 11.866], [9.713, 4.068, 11.202], [10.291, 1.63, 9.863], [8.346, 6.552, 11.189], [1.061, 4.887, 7.738], [10.801, 1.72, 12.105], [0.24, 6.236, 8.131], [2.949, 3.075, 7.127], [9.174, 3.035, 7.868], [0.988, 7.881, 5.899], [9.178, 5.395, 10.413], [4.207, 2.698, 13.204], [4.939, 6.402, 5.24], [7.831, 2.153, 5.811], [3.559, 2.988, 10.35], [10.437, 6.181, 9.715], [4.55, 7.909, 7.321], [4.881, 2.282, 9.719], [6.599, 3.22, 7.868], [0.977, 0.293, 7.782], [2.572, 4.368, 8.001], [9.336, 2.425, 11.172], [10.443, 0.198, 9.013], [0.914, 7.65, 14.532], [7.506, 8.965, 10.372], [10.41, 6.859, 5.179], [6.304, 7.338, 12.329], [3.802, 6.824, 6.356], [8.001, 2.422, 10.121], [9.294, 2.764, 6.245], [8.046, 4.892, 9.371], [5.089, 1.95, 5.973], [7.004, 7.471, 10.885], [3.019, 4.265, 9.534], [7.906, 3.385, 8.845], [8.928, 0.951, 17.05], [3.947, 0.714, 7.874], [5.241, 3.504, 14.093], [9.305, 6.053, 7.396], [2.361, 1.906, 10.268], [6.349, 5.993, 7.351], [2.124, 7.151, 13.567], [8.236, 1.778, 14.024], [7.565, 9.588, 8.844], [6.233, 4.165, 5.414], [0.868, 9.32, 14.546], [6.339, 5.727, 5.744], [6.504, 0.295, 8.619], [4.994, 0.768, 9.114], [1.252, 0.962, 10.996], [2.498, 0.951, 5.729], [7.126, 8.416, 7.825], [6.422, 2.822, 6.281], [9.533, 4.225, 5.519], [9.819, 7.254, 14.482], [5.91, 7.085, 9.688], [3.905, 3.536, 11.824], [4.446, 10.325, 10.334], [5.906, 7.376, 8.056], [2.249, 2.63, 19.64], [9.535, 2.705, 19.671], [9.248, 3.65, 17.836], [9.402, 6.814, 23.304], [5.722, 7.998, 19.51], [2.398, 8.069, 21.719], [4.2, 9.314, 20.149], [2.402, 0.094, 21.914], [4.151, 9.481, 22.203], [5.901, 8.069, 21.721], [7.829, 5.262, 18.226], [0.654, 5.665, 23.727], [4.151, 2.858, 23.674], [9.401, 5.342, 21.918], [0.651, 8.104, 23.676], [5.899, 2.818, 21.718], [7.647, 2.857, 23.674], [7.65, 8.107, 23.679], [4.152, 0.418, 23.728], [5.098, 6.984, 17.749], [4.185, 3.969, 20.056], [9.619, 0.999, 14.518], [4.151, 4.229, 22.203], [0.651, 9.479, 22.206], [1.393, 7.26, 16.051], [5.883, 4.184, 18.092], [0.652, 2.856, 23.672], [7.65, 0.417, 23.732], [2.402, 2.819, 21.718], [3.98, 1.554, 19.221], [0.614, 4.002, 20.133], [4.152, 5.667, 23.73], [4.189, 6.729, 20.021], [9.4, 8.069, 21.721], [5.903, 0.093, 21.914], [4.36, 0.308, 17.577], [6.242, 1.558, 17.783], [5.9, 5.343, 21.914], [5.124, 7.387, 14.69], [7.651, 9.48, 22.208], [5.928, 9.56, 18.085], [2.403, 6.814, 23.301], [5.891, 2.712, 19.532], [3.543, 5.16, 16.29], [9.921, 2.546, 16.218], [9.4, 0.093, 21.918], [7.402, 6.811, 19.413], [5.902, 1.564, 23.301], [7.667, 9.272, 20.074], [9.401, 1.565, 23.303], [5.9, 6.814, 23.304], [7.649, 5.668, 23.728], [4.141, 2.094, 16.435], [7.657, 0.088, 18.419], [8.996, 9.026, 17.888], [0.652, 0.417, 23.728], [2.402, 1.566, 23.301], [2.334, 6.579, 18.395], [2.997, 9.262, 17.9], [2.566, 8.19, 19.586], [7.65, 4.23, 22.203], [0.621, 1.554, 19.236], [0.652, 4.23, 22.202], [8.371, 3.116, 14.979], [7.806, 1.518, 19.792], [9.641, 6.316, 18.394], [9.259, 7.963, 19.539], [2.404, 5.344, 21.911], [2.66, 3.362, 15.972], [4.147, 8.108, 23.673], [9.4, 2.818, 21.719], [4.027, 5.358, 18.469], [2.349, 3.822, 18.034], [3.635, 7.714, 16.348], [4.304, 9.113, 12.637], [6.195, 3.135, 16.028], [7.677, 4.041, 19.983], [4.672, 1.161, 12.7], [1.241, 1.648, 16.02], [0.821, 5.612, 17.326], [7.59, 8.788, 15.105], [0.688, 4.132, 15.801], [4.143, 7.04, 12.972], [0.628, 8.754, 19.964], [5.777, 9.688, 14.315], [4.295, 9.834, 15.759], [7.428, 5.418, 16.262], [6.889, 1.098, 14.57], [7.574, 6.755, 14.563], [9.456, 9.528, 15.815], [1.26, 0.852, 14.036], [2.781, 2.533, 13.976]]}, "notes_on_the_results": {"known_limit": "Where our DFT code holds a lanthanide's 4f shell in the core, it uses pslibrary's PAW files with an added f projector. That projector was set by agreement with VASP, so a repeat in VASP isn't wholly independent. "}, "run_times": ["melt and quench of 2 cells with the learned potential PET-MAD, 64 runs (164 atoms): 3,044 to 5,144 s each on 4 vCPUs (AMD EPYC).", "r²SCAN relaxation in our DFT code, 128 runs (164 atoms): 127 to 1,263 s each on 16 vCPUs (AMD EPYC, Intel Xeon).", "HSE06 single point in our DFT code, 4 runs (164 atoms): 567 to 900 s each on 16 vCPUs (AMD EPYC)."]}